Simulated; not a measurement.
{"what": "The passage of one Pd atom through graphene with a six-atom hole (one ring) whose 6 rim atoms are replaced by N.", "series": ["Metals through graphene with a six-atom hole (one ring) whose 6 rim atoms are replaced by N (the metal changes)", "Pd through openings in graphene (the opening changes)"], "method": "Plane-wave PAW DFT in our DFT code, with a smooth cutoff about 510 eV, Gaussian smearing of 0.05 eV, a dipole correction and a search for lower electronic states at each minimum and top. Structures, and every value that names no other method, are from r²SCAN+rVV10 on a shifted 2×2 k-mesh, at its own lattice constant. The values of HSE06+rVV10, rev-vdW-DF2, RPBE are single points at those structures, and not their own minima or saddles. HSE06's rVV10 has our DFT code's own fitted damping. RPBE has no dispersion. Each value under energies includes the change that r²SCAN+rVV10 gave on a shifted 4×4 k-mesh. The periodic cell is neutral, with one guest, and the sheet free-standing, with no substrate, metal film or field. Energies are static, with no zero-point or thermal terms, and with collinear spin and no spin–orbit coupling.", "search": "The learned potential PET-MAD-S 1.6 proposed the structures: it dropped the atom on up to ten spots of each face (or of one, where they're alike) and put it at 16 random places in the sheet, all within 3.4 Å of the defect's middle. The minima and tops given here were then relaxed in r²SCAN+rVV10, with every atom free and the cell fixed, the tops by a climbing elastic band. The atom was also dropped into the widest channel in r²SCAN+rVV10 itself. The path is the lowest over all those hops, which may be joined through copies by symmetry. Hops that looked far lower than the highest weren't climbed. No path was tried on which the atom stays behind in place of one of the sheet's, so a lower route may exist. The landings and the path were chosen on the coarser k-mesh. In choosing the deepest minimum, one more within 0.15 eV of the lowest was also compared on the finer one.", "lab_check": "The barriers are unchecked, as we found no measured one for a metal's passage through a known opening. Against related measurements, mostly on supported sheets or bulk crystals, r²SCAN+rVV10 missed two of our marks. Taking a top under the free atom's energy plus 0.3 eV as passable, it gave 4 of 5 reported outcomes (3 of them inferred with DFT's help), but not the only one that was blocked, Au at bilayer silica. For K on graphene it gave a binding 46% (0.46 eV) stronger, and a height just over 7% lower, than those on graphite, against marks of 25% and 7%. It met our marks on 6 bond lengths in graphene's holes (1.2% off on average; 4 are EXAFS fits of N-doped carbon powders) and on adatoms' sites and magnetism (5 of 6 right, but not Co's site).", "known_errors": "The search can miss a lower path or minimum. A second one, with other random starts and twice the effort, moved 5 of 58 random cases' barriers by over 0.1 eV: one down by 0.4 eV (53%), and four up by 8 to 14%. Another learned potential led DFT to a barrier over 0.1 eV lower in 2 of 27 (by 4 to 5%), and to such a deeper minimum in 1 of 28 (by 7% of its binding). Cells about twice as large moved 10 barriers by 0.05 eV on average (1.5% of their mean, but 45% of the smallest), and their binding energies by up to 7%, though the cases that depend most on the k-mesh weren't among them. In 4 cases VASP, on the same structures, differed by up to 0.02 eV in the barrier (at most 8%) and up to 0.13 eV in the binding energy (29% of that one).", "definitions": "A minimum counts if the guest has pulled none of the sheet's atoms from its place and lies within 4.2 Å of the defect's axis, or else only where no other was found. A landing is the lowest such one that an atom dropped from that side relaxed into, which can lie within the sheet, or at which the proposed paths stopped at over 0.5 Å from the middle on that side, if the way from there has the same top. A barrier is the path's top over that landing, so it leaves out the energy to get away again afterwards. The binding energy is the free atom's and the empty sheet's, less that of the deepest minimum that counts, which needn't lie on the path. A height is over the sheet's middle plane, as that lies about the atom. The solid metal is fcc Pd.", "empty_sheet": {"cell": "C60N6", "unstrained_lattice_constant_A": 2.455, "faces_are_alike": true, "widest_straight_channel_radius_to_the_nuclei_A": 2.84, "buckling_A": 0.01, "cell_moment_muB": {"r²SCAN+rVV10": 0.0, "HSE06+rVV10": 0.0, "rev-vdW-DF2": 0.0, "RPBE": 0.0}, "work_function_of_the_upper_face_eV": 4.77, "about": "This is the lowest form that was found from starts near the plain cut. One whose atoms have hopped to other sites could be lower.", "largest_move_as_the_opening_relaxed_A": 0.07}, "free_atom_moment_muB": {"r²SCAN+rVV10": 0.0, "HSE06+rVV10": 0.0, "rev-vdW-DF2": 0.0, "RPBE": 0.0}, "outcome": "From above the atom relaxes as far as it does from below, so no barrier was found on the way in. What holds it back is the depth of its minimum. In r²SCAN+rVV10 the opening holds the atom 2.2 eV more tightly than the perfect sheet does, so getting away costs more than passing.", "energies": {"barrier_from_above_eV": {"r²SCAN+rVV10": 0.0}, "binding_energy_eV": {"r²SCAN+rVV10": 3.75, "HSE06+rVV10": 3.23, "rev-vdW-DF2": 3.33, "RPBE": 2.58}, "deepest_minimum_over_the_solid_metal_eV": {"r²SCAN+rVV10": 0.69}, "deepest_minimum_over_an_adatom_on_the_perfect_sheet_eV": {"r²SCAN+rVV10": -2.24, "HSE06+rVV10": -2.04, "rev-vdW-DF2": -2.03, "RPBE": -1.93}}, "agreement": {"binding_energy": "The 4 functionals span 1.17 eV (31% of r²SCAN+rVV10's value), and agree on the sign."}, "landing_from_above": {"height_A": -0.0, "nearest_neighbours_A": {"N": [2.16, 2.16]}, "guest_hirshfeld_moment_muB": 0.8, "guest_bader_charge_e": 0.62, "largest_move_of_a_sheet_atom_A": 0.03, "cell_moment_muB": {"r²SCAN+rVV10": 1.03, "HSE06+rVV10": 1.0, "rev-vdW-DF2": 1.04, "RPBE": 1.04}, "about_the_moments": "On the finer k-mesh r²SCAN+rVV10 gives the cell 1.24 μB, so these moments, and the splitting of any levels, come partly from the coarser one.", "work_function_of_the_upper_face_eV": 4.07}, "structures": {"about": "Cartesian positions in Å, from r²SCAN+rVV10, of the guest and of 24 of the sheet's atoms about its way.", "cell": [[14.728, 0.0, 0.0], [-7.364, 12.755, 0.0], [0.0, 0.0, 14.0]], "empty": ["C -1.16 3.50 0.00", "N 0.00 2.84 0.00", "C -1.22 4.94 0.00", "C 2.45 -2.76 0.00", "N 2.46 -1.42 0.00", "N 2.46 1.42 -0.01", "C 3.62 0.74 -0.01", "C 1.16 3.50 -0.01", "C 2.45 2.76 -0.01", "C 1.22 4.94 0.00", "C 3.62 -0.74 -0.01", "C 4.89 -1.41 -0.01", "C 4.89 1.41 -0.01", "C 3.67 3.53 -0.01", "C -3.62 0.74 0.01", "C -2.45 -2.76 0.01", "C -1.16 -3.50 0.01", "C -3.62 -0.74 0.01", "N -2.46 -1.42 0.01", "N -2.46 1.42 0.00", "C -3.66 3.53 0.00", "C -2.45 2.76 0.00", "N 0.00 -2.84 0.00", "C 1.16 -3.50 0.00"], "landing_from_above": ["Pd 0.41 0.71 0.00", "C -1.17 3.49 0.00", "N 0.02 2.83 0.00", "C -1.22 4.93 0.00", "C 2.44 -2.76 0.00", "N 2.44 -1.41 0.00", "N 2.44 1.43 0.00", "C 3.61 0.73 0.00", "C 1.19 3.52 0.00", "C 2.45 2.79 0.00", "C 1.23 4.94 0.00", "C 3.61 -0.73 0.00", "C 4.88 -1.41 0.00", "C 4.88 1.41 0.00", "C 3.67 3.53 0.00", "C -3.61 0.73 0.00", "C -2.45 -2.76 0.00", "C -1.17 -3.50 0.00", "C -3.61 -0.75 0.00", "N -2.45 -1.42 0.00", "N -2.44 1.41 0.00", "C -3.66 3.52 0.00", "C -2.44 2.76 0.00", "N -0.01 -2.84 0.00", "C 1.16 -3.50 0.00"]}, "run_times": ["relaxation with r²SCAN+rVV10 in our DFT code (2 atoms): 4 s on 8 vCPUs (AMD EPYC).", "starting structures, relaxed by the learned potential PET-MAD-S 1.6 (66 atoms): 56 s on 4 vCPUs (AMD EPYC).", "r²SCAN+rVV10 relaxations in our DFT code, with searches for lower electronic states, 10 runs (66 to 67 atoms): 69 to 292 s each on 16 vCPUs (AMD EPYC).", "a search for resting places and paths, by the learned potential PET-MAD-S 1.6 (67 atoms): 106 s on 8 vCPUs (AMD EPYC).", "single points in our DFT code, with searches for lower electronic states, by r²SCAN+rVV10, rev-vdW-DF2, RPBE, 4 runs (1 to 67 atoms): 186 to 426 s each on 16 vCPUs (AMD EPYC, Intel Xeon 6975P-C).", "HSE06+rVV10 single point in our DFT code, started from r²SCAN+rVV10's, with searches for lower electronic states, 3 runs (1 to 67 atoms): 22 to 36 s each on one H200.", "r²SCAN+rVV10 relaxation of the solid metal in our DFT code (1 atoms): 19 s on 8 vCPUs (AMD EPYC)."]}